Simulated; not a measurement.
{"formula": "BaCaV2O7", "space_group": "Pnma", "property": "barrier to an ion's migration", "of": {"ion": "Ca", "charge": 2, "mechanism": "vacancy", "path": "the easiest"}, "method": {"name": "r²SCAN in a supercell, on paths from nudged elastic bands in the learned potential PET-MAD", "program": "The DFT code, with UPET 0.3.1 and ASE 3.30 for the paths", "known_error": "For doubly charged ions in crystals without moments we have compared only four barriers with measurements, which plain r²SCAN missed by 0.1 to 0.3 eV, three of them too low."}, "notes": ["The barrier is the least energy, above the lowest form of one isolated vacancy, at which the hops that were found join into an endless path. The energy to make the vacancy, its binding to other defects, and zero-point motion are left out.", "The supercell has 88 atoms and repeats every 9.4 Å, with the crystal's lattice held. The vacancy is made by removing Ca²⁺, against a uniform background charge, so no polaron goes with it.", "The potential's own figures and the size corrections come from structures that the learned potential PET-MAD relaxed and DFT didn't. The potential was trained on r²SCAN, and has no notion of charge.", "Each energy has its own size correction, for the strain between the defect and its periodic copies, which the potential finds in a cell of 264 atoms. By a sum over point charges, the charge's interaction with its copies makes the barrier too high by about 0.8 eV divided by the static permittivity, which wasn't calculated.", "The search follows a limited number of forms and hops, and can miss a lower path.", "Fixed settings of the search for hops, unless a run says otherwise: BFGS relaxes the defect's forms to 0.015 eV/Å or for 150 steps, whichever comes first. Each hop is first relaxed halfway along, in up to 5 of the roomiest ways past the atoms in between. Only hops that may bear on a barrier, and a few more, get a band, by one of those ways. Another way gets one only if its middle lies below that band's top, so a lower way can be missed. A band starts with 5 to 9 images between its ends, and has springs of 1 eV/Å² and the improved tangent. FIRE moves it to 0.3 eV/Å or for 25 steps, and then, with its top image climbing and looser limits for the others, to 0.04 eV/Å or for 80 steps. A band that passes a resting place is split there. A top image that hasn't settled is then moved on its own, by BFGS. A hop is given up if its ends relax to other places, if over 0.12 eV/Å is left on its top image, or if an atom jumps over 2.2 Å between images. In a larger cell BFGS relaxes each form and saddle to 0.01 eV/Å or for 110 steps, with a saddle kept from moving along its unstable mode, or along its band if none is found. It counts as lost there if its fastest atom's distance to one of its 4 nearest neighbours changes by over 0.3 Å. Any band still running 120 minutes into the search is stopped, and so is any relaxation at 180 minutes.", "Fixed settings of the denser bands in PET-MAD: up to 12 hops that still have no saddle, and may decide the easiest path or the barrier that was asked for, get such bands from two starts, and keep the lower. Those have 7 to 35 images between their ends, whatever number the run has set, and springs of 5 eV/Å². FIRE moves them whole for up to 250 steps, and only then do their top images climb, by BFGS. They are given up 220 minutes into the search, and in this potential the search's other two limits on time are 180 minutes longer than usual.", "Fixed settings of DFT's correction of a hop: it takes up to 10 quasi-Newton steps, which start from the potential's force constants and move no atom over 0.2 Å. They end once the next is predicted to change the energy by under 0.02 eV, or 0.06 after the last that is allowed, and that change is added. A saddle whose first forces reach 0.15 eV/Å (rms) is also tested by a step off it, if any step is left.", "The remaining notes are on the crystal's structure and ground state.", "In our tests on thirteen oxides of pentavalent V, the gap in r²SCAN was from 13% narrower than the measured one to 30% wider, and more often wider."], "values": {"barrier_eV": 1.36, "path_crosses_the_crystal": "along b", "hops_calculated_in_DFT": [{"between": "two Ca sites", "length_Å": 3.74, "saddle_above_the_lowest_form_eV": 1.36}], "neighbours_of_the_moving_ion": {"at_the_limiting_saddle": "4 O at 2.25 to 2.32 Å, 2 more O at 2.92 Å and 4 V at 3.09 to 3.54 Å", "nearest_other_atom_there": "O at 3.34 Å", "nearest_O_there_had_they_not_moved": "1.48 to 2.83 Å", "nearest_O_when_it_is_on_its_lattice_site": "6 at 2.29 to 2.43 Å"}, "size_correction_in_the_barrier_eV": 0.04, "by_the_learned_potential_alone": {"barrier_eV": 1.21, "energies_along_the_limiting_hop_without_size_correction_eV": [0.0, 0.17, 0.55, 0.84, 1.16, 0.86, 0.57, 0.19, 0.01], "limiting_hop_bows_by_Å": 0.2}}, "structure": {"cell": {"a": 15.481, "b": 5.786, "c": 7.418}, "sites": [["Ba", "4c", 0.2131, 0.25, 0.1376], ["Ca", "4c", 0.4463, 0.25, 0.3854], ["V", "4c", 0.1436, 0.25, 0.6615], ["V", "4c", 0.441, 0.25, 0.8051], ["O", "4c", 0.0369, 0.25, 0.559], ["O", "4c", 0.2237, 0.25, 0.5135], ["O", "4c", 0.3522, 0.25, 0.9261], ["O", "8d", 0.0587, 0.5197, 0.1596], ["O", "8d", 0.1545, 0.0164, 0.7969]], "relaxed_in": "r²SCAN", "starting_structure": "a calculated one from the Materials Project"}, "ground_state": {"method": "r²SCAN", "program": "dft", "energy_above_hull_meV_per_atom": 0, "magnetic_order": "none"}, "notes_on_the_results": {"notes": ["On the potential's vacancy and saddle, r²SCAN found forces of 0.07 eV/Å (rms). Relaxing them in r²SCAN moved atoms by up to 0.06 Å. That took 1 step for the vacancy and 1 step for the saddle.", "No barrier is given for all three directions, since Ca's sites don't join up in all three directions by hops of up to 6.3 Å, the longest that the search follows.", "In the supercell the potential has 1.16 eV for the saddle that limits its own easiest path, and on the same structures, with no atom moved, a second potential, PET-OMat, has 1.11 eV."]}, "run_times": {"this_property": ["The learned potential PET-MAD, relaxations and nudged elastic bands for a vacancy's hops, then single points of the smaller cell in PET-OMat (87 atoms, at least 1 path, minima and saddles relaxed again with 263 atoms): 7.0 min on 16 vCPUs (AMD EPYC).", "The learned potential PET-MAD, finite-difference Hessian to precondition DFT's steps, 2 runs (87 atoms): 61 to 62 s each on 4 vCPUs (Intel Xeon).", "r²SCAN single point, 4 runs (87 atoms, 1 k-point, charged cell): 30 to 34 s each on 4 vCPUs (AMD EPYC), summing to 2.1 min.", "Together these used 2.1 vCPU-hours."]}}